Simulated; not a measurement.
{"formula": "BaCuSiTe3", "space_group": "Pc", "property": "relaxed structure and formation energy", "method": {"name": "r²SCAN+rVV10", "program": "dft"}, "notes": ["A learned potential took the relaxation's first steps, and DFT finished it. No distortion of lower symmetry was looked for, except any that an order of spins or orbitals brings, so the crystal may be unstable against one.", "The values with spin–orbit coupling rest on a further run, with no atom moved. All the others leave it out.", "The hull is built from a list of measured and predicted phases of these elements, in the same method. Most of those were relaxed by a learned potential and then loosely by DFT, which in a few left the potential's cell as it was.", "In our tests the cohesive energies of 22 transition metals missed by 0.4 eV per atom on average, and a compound carries its elements' errors in proportion.", "A label such as Ba1 counts that element's sites, in the structure's order.", "The formation energy is relative to bcc Ba, fcc Cu, diamond Si and trigonal Te.", "Our list of phases has no other structure of this formula, so none was compared.", "r²SCAN+rVV10 puts Cu's and Ag's filled d levels too high, so such a compound's gap is typically 0.6 to 1.1 eV too narrow, and can close.", "With spin–orbit coupling a gap in r²SCAN+rVV10 is usually too narrow, so it needn't be nearer the real one than the gap without."], "caution": "Some of these results are doubtful; see the notes after them.", "values": {"formation_energy_eV_per_atom": -0.788, "energy_above_hull_meV_per_atom": 14, "cohesive_energy_eV_per_atom": 3.9, "band_gap_eV": 1.64, "gap_is_direct": false, "least_direct_gap_eV": 1.74, "density_g_per_cm3": 5.46, "volume_Å3_per_atom": 31.0, "magnetic_order": "none", "formation_energy_with_spin_orbit_eV_per_atom": -0.78, "band_gap_with_spin_orbit_eV": 1.49, "least_direct_gap_with_spin_orbit_eV": 1.59, "dimensions_of_bonding": 3, "is_polar": true, "nearest_neighbours_Å": {"Si–Si": 2.35, "Si–Te": 2.52, "Cu–Te": 2.56, "Ba–Cu": 3.34, "Ba–Te": 3.44}, "neighbours": {"Ba1": "8 Te at 3.44 to 3.87 Å and 1 Cu at 3.49 Å [1 more Te at 4.62 Å]", "Ba2": "2 Cu at 3.34 and 3.50 Å, 9 Te at 3.49 to 4.08 Å and 2 Si at 4.08 and 4.16 Å [1 more Si at 4.45 Å]", "Cu1": "4 Te at 2.56 to 2.82 Å and 1 Ba at 3.34 Å [CuTe₄ tetrahedron, uneven bonds, angles 95 to 122°]", "Cu2": "4 Te at 2.59 to 2.79 Å, 1 Si at 2.66 Å and 2 Ba at 3.49 and 3.50 Å [CuTe₄ tetrahedron, angles 97 to 126°; 1 more Si at 3.48 Å]", "Si1": "1 Si at 2.35 Å, 3 Te (1 at 2.52, 1 at 2.53 and 1 at 2.56 Å) and 1 Cu at 2.66 Å [SiTe₃, with angles of 106, 109 and 115°]", "Si2": "1 Si at 2.35 Å and 3 Te (1 at 2.52, 1 at 2.53 and 1 at 2.54 Å) [SiTe₃, with angles of 101 and 118°]", "Te1, Te2 and Te3": "1 Si at 2.52 to 2.54 Å, 1 Cu at 2.57 to 2.62 Å (Si–Te–Cu 85 to 120°) and 3 Ba at 3.47 to 3.87 Å", "Te4": "1 Si at 2.52 Å, 1 Cu at 2.56 Å (Si–Te–Cu 87°) and 2 Ba at 3.44 and 3.63 Å", "Te5 and Te6": "1 Si at 2.53 to 2.56 Å, 2 Cu at 2.59 to 2.82 Å and 3 Ba at 3.54 to 4.08 Å"}, "lowest_mixture_of_other_formulas": [{"formula": "Ba2Si2Te5", "space_group": "Pna2_1", "share_of_atoms": 0.517, "formation_energy_eV_per_atom": -1.046, "structure_is_by_analogy": true}, {"formula": "Cu3SiTe4", "space_group": "I-42m", "share_of_atoms": 0.322, "formation_energy_eV_per_atom": -0.115, "structure_is_from": "Alexandria"}, {"formula": "BaTe", "space_group": "Fm-3m", "share_of_atoms": 0.103, "formation_energy_eV_per_atom": -2.114, "structure_is_from": "the Materials Project"}, {"formula": "Cu4Si", "space_group": "P2_13", "share_of_atoms": 0.058, "formation_energy_eV_per_atom": -0.088, "structure_is_from": "our own calculations"}], "energy_above_that_mixture_meV_per_atom": 14}, "measured": ["Measured on CuBaSiTe3 (monoclinic): band gap 1.65 eV.", "Measured on CuBaSiTe3 (monoclinic): density 5.444 g/cm³ (from X-ray cell)."], "structure": {"cell": {"a": 7.531, "b": 8.872, "c": 13.092, "beta": 121.74}, "sites": [["Ba", "2a", 0, 0.1275, 0], ["Ba", "2a", 0.3449, 0.3543, 0.4886], ["Cu", "2a", 0.6324, 0.4996, 0.8875], ["Cu", "2a", 0.8081, 0.1687, 0.6939], ["Si", "2a", 0.0887, 0.3537, 0.6963], ["Si", "2a", 0.341, 0.1674, 0.8032], ["Te", "2a", 0.1006, 0.0373, 0.2947], ["Te", "2a", 0.2947, 0.4246, 0.1929], ["Te", "2a", 0.4977, 0.0433, 0.6936], ["Te", "2a", 0.5876, 0.2866, 0.0041], ["Te", "2a", 0.819, 0.2508, 0.4914], ["Te", "2a", 0.8883, 0.4361, 0.7949]], "relaxed_in": "r²SCAN+rVV10", "before_relaxation": {"source": "a calculated one from the Open Quantum Materials Database", "space_group": "Pc", "cell": {"a": 7.634, "b": 8.947, "c": 13.252, "beta": 121.68}, "sites": [["Ba", "2a", 0, 0.1278, 0], ["Ba", "2a", 0.3468, 0.3539, 0.4893], ["Cu", "2a", 0.6316, 0.4994, 0.8885], ["Cu", "2a", 0.8076, 0.169, 0.6964], ["Si", "2a", 0.0901, 0.355, 0.6976], ["Si", "2a", 0.3397, 0.1687, 0.8031], ["Te", "2a", 0.0994, 0.0359, 0.294], ["Te", "2a", 0.2981, 0.4252, 0.1937], ["Te", "2a", 0.4956, 0.0442, 0.694], ["Te", "2a", 0.5873, 0.2854, 0.0039], ["Te", "2a", 0.8213, 0.2524, 0.4938], ["Te", "2a", 0.8898, 0.4387, 0.7951]]}}, "notes_on_the_results": {"notes": ["Through its 8 Te, Ba1 shares faces with 1 Ba and 1 Cu, edges with 3 Ba, 2 Cu and 2 Si, and corners with 6 Ba, 3 Cu and 4 Si. Through its 9 Te, Ba2 shares faces with 1 Ba and 2 Cu, edges with 3 Ba, 2 Cu and 3 Si, and corners with 8 Ba, 3 Cu and 3 Si. Through its 4 Te, Cu1 shares a face with 1 Ba, edges with 3 Ba, and corners with 2 Ba, 2 Cu (Cu–Te–Cu 112 to 116°) and 4 Si. Through its 4 Te, Cu2 shares faces with 2 Ba, edges with 1 Ba and 1 Si, and corners with 4 Ba, 2 Cu (Cu–Te–Cu 112 to 116°) and 2 Si. Through its 3 Te, Si1 shares edges with 3 Ba and 1 Cu, and corners with 3 Ba and 3 Cu. Through its 3 Te, Si2 shares edges with 2 Ba, and corners with 4 Ba and 3 Cu.", "The relaxed crystal is itself among the listed phases, one from OQMD.", "No moments survive from a start with parallel spins.", "The band gap is indirect, from Γ to the zone-boundary point k = (0.5, 0.5, 0). The least direct gap lies at a point near k = (0, 0.17, 0). Here k is in the reciprocal axes of the conventional cell.", "Its band edges weren't searched for again with spin–orbit coupling, so its gap with that may be too wide."], "on_the_method": {"known_error": "On compounds with a large volume per atom in our tests, it missed measured formation enthalpies by 0.06 eV per atom and volumes by 1.7% on average. Its competing phases and elements may have used any of our builds. Put on one zero, their energies agreed within 0.13 meV per atom in nine of ten, but about one magnetic run in fifty ended in another state."}}, "run_times": {"relaxation_and_ground_state": ["The learned potential PET-MAD, first guess at the structure, which DFT may not use (24 atoms): 17 s on 4 vCPUs (AMD EPYC).", "r²SCAN+rVV10 single point, 3 runs (24 atoms): from 38 s (12 k-points) to 2.9 min (60 k-points) on 4 vCPUs (Intel Xeon), summing to 4.6 min.", "r²SCAN+rVV10 relaxation (24 atoms, 12 k-points, 6 steps): 58 s on 4 vCPUs (Intel Xeon 6975P-C).", "r²SCAN+rVV10 single point with band energies (24 atoms, 12 k-points, bands at 60 k-points): 55 s on 16 vCPUs (AMD EPYC).", "r²SCAN+rVV10 single point with band energies (24 atoms, 12 k-points, bands at 47 k-points): 2.0 min on 4 vCPUs (Intel Xeon 6975P-C).", "r²SCAN+rVV10+SOC single point with band energies (24 atoms, 12 k-points, bands at 13 k-points): 60 s on 16 vCPUs (AMD EPYC).", "Together these used 62 vCPU-minutes."]}}